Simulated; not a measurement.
{"material": "amorphous Si₀.₈La₀.₂O₁.₉ on monolayer MoTe₂", "family": "amorphous insulators on monolayer channels", "design": {"channel": "MoTe2", "host": "Si", "guest": "La", "share": 0.2, "nitrogen": 0}, "what": "one periodic stack of amorphous Si₀.₈La₀.₂O₁.₉ and monolayer MoTe₂, with two interfaces", "formula": "La10Mo12H8O99Si40Te24", "method": "A stack is periodic, with one perfect trigonal prismatic sheet of 12 formula units between the two faces of a film of the insulator. The film was melted and quenched alone by the learned potential PET-MAD, with every mass set to 25 u, and four hydrogens on each face, which extra anions balance (two H₂O in an oxide). Restraints kept it within 21 Å, the anions apart, and each hydrogen on an anion near its face. That potential, with D3's dispersion, laid the sheet on the film and set the stack's height. Then r²SCAN+rVV10 relaxed its atoms for up to about eight steps at Γ, and r²SCAN at one other k-point lined up the sheet and the film's middle by the potentials at their atoms. The insulator's edges are medians over 6 cells of the glass alone, which PET-MAD quenched and r²SCAN relaxed. They are from PBE0 with 1/ε∞ of exact exchange, in one snapshot of PET-MAD's zero-point and 300 K vibrations. The sheet is cut from the 2H crystal, as r²SCAN+rVV10 relaxes that. Its edges are the free sheet's in HSE06, each moved as spin–orbit coupling moves r²SCAN's. The code is our DFT code, but for the crystal, the spin–orbit shifts and the glass's ε∞, which are VASP's.", "check_against_measurements": {"summary": "This method failed its check, against 20 barriers for holes by photoemission on MoS₂ and WS₂ of one or more layers. A change of insulator was 1.31 eV off (root mean square), where 0.5 was allowed and predicting no change gives 1.28. The values were 1.0 eV off, and the worst, one each of TiO₂ and ZnO, 2.5 eV. Three changes of channel on silica were 0.95 eV off, against 0.57. Six conduction edges by internal photoemission were from 0.4 eV too low to 1.4 eV too high. These figures are from before hydrogen was tethered to the anions in the melt. The channel's gap, which the barrier for electrons subtracts, is unchecked, as are the density, the permittivity and the bonds.", "properties": {}}, "caveats": ["The barriers rest on the dipoles of the film's faces, which the potential and the assumed amount of hydrogen set, and the standard errors leave that out. The potential feels no long-range field, and nothing keeps a film unpolarised. So a stack's barriers are for the film's middle, between faces whose own can differ by 2 eV. An insulator that is grown on a sheet may meet it quite differently, and its screening of the sheet's gap isn't included.", "A stack has a gap if r²SCAN gives it over 0.3 eV at its one k-point. The others are averaged in, and the mean is unsound if they are the majority.", "By our own rule, a cell is partly crystallised if its cations' strongest Bragg peak is over half a perfect crystal's. Glassy ones have 0.15 to 0.4 of it, and some lie between.", "The hybrid's gaps of these glasses can miss those of real films by about 2 eV either way. Silica's is 9.9 eV against a measured 8.9 (Afanas'ev and Stesmans, 2000).", "The quick quench leaves defects in some films, such as molecules of water, or silicon with under four anions."], "against_photoemission": "This very pair wasn't compared. In the check's SiO₂ on multilayer MoTe₂, the insulator's conduction edge over the channel's valence edge is 0.28 eV below one group's measured value. This design may miss by another amount.", "this_stack": {"electron_barrier_ev": 2.407, "hole_barrier_ev": 4.387, "r2scan_gap_at_one_k_point_ev": 1.501}, "mean_of_all_stacks": {"electron_barrier_ev": 2.299, "hole_barrier_ev": 4.497, "percent_with_a_gap": 100.0}, "partly_crystallised": false, "strongest_bragg_peak_of_the_cations": 0.191, "closest_pair_across_without_hydrogen": {"atoms": "Te–O", "angstrom": 3.05}, "hydrogens_on_no_anion": 0, "oxygens_with_two_or_more_hydrogens": 1, "silicons_with_under_four_anions": 0, "quench_ps": 14.7, "structure_from_learned_potential": {"lattice_angstrom": [[12.271, 0.0, 0.0], [-6.135, 10.627, 0.0], [0.0, 0.0, 27.052]], "sites_fractional": [["Mo", 0.1666, 0.6711, 0.0593], ["Te", 0.8293, 0.3338, 0.9928], ["Te", 0.8334, 0.3366, 0.1259], ["Mo", 0.3311, 0.0017, 0.0601], ["Te", 0.9988, 0.6676, 0.9921], ["Te", 0.9991, 0.6708, 0.125], ["Mo", 0.165, 0.1693, 0.0586], ["Te", 0.8333, 0.8366, 0.9911], ["Te", 0.8335, 0.8373, 0.1231], ["Mo", 0.3329, 0.502, 0.0588], ["Te", 0.9993, 0.1701, 0.9916], ["Te", 0.9981, 0.17, 0.1245], ["Mo", 0.4973, 0.8354, 0.0597], ["Te", 0.167, 0.504, 0.9934], ["Te", 0.1654, 0.5022, 0.125], ["Mo", 0.4986, 0.3366, 0.0594], ["Te", 0.1671, 0.0033, 0.9921], ["Te", 0.1632, 0.0025, 0.1255], ["Mo", 0.666, 0.6695, 0.0575], ["Te", 0.3324, 0.3359, 0.9925], ["Te", 0.3308, 0.3352, 0.1255], ["Mo", 0.8339, 0.0038, 0.058], ["Te", 0.4979, 0.6694, 0.9923], ["Te", 0.4999, 0.6693, 0.1242], ["Mo", 0.666, 0.1696, 0.0608], ["Te", 0.3323, 0.8368, 0.9928], ["Te", 0.3325, 0.8359, 0.1266], ["Mo", 0.832, 0.502, 0.059], ["Te", 0.498, 0.1681, 0.9945], ["Te", 0.4982, 0.1695, 0.1266], ["Mo", 0.9998, 0.8366, 0.0577], ["Te", 0.6653, 0.501, 0.992], ["Te", 0.6662, 0.5041, 0.1249], ["Mo", 0.9975, 0.3355, 0.0586], ["Te", 0.6642, 0.0015, 0.9947], ["Te", 0.6671, 0.0013, 0.1262], ["O", 0.8834, 0.2917, 0.8101], ["O", 0.2404, 0.8114, 0.3946], ["Si", 0.5246, 0.567, 0.5776], ["La", 0.5705, 0.9091, 0.3022], ["O", 0.3222, 0.2719, 0.8662], ["O", 0.9513, 0.4397, 0.3588], ["Si", 0.8639, 0.9555, 0.2567], ["Si", 0.243, 0.9665, 0.6934], ["Si", 0.9172, 0.2484, 0.8619], ["Si", 0.1043, 0.2733, 0.6169], ["Si", 0.7433, 0.8548, 0.7337], ["O", 0.7841, 0.5594, 0.579], ["O", 0.9563, 0.9587, 0.3024], ["La", 0.392, 0.2268, 0.6252], ["O", 0.2138, 0.3533, 0.3907], ["O", 0.0938, 0.3398, 0.6693], ["O", 0.6544, 0.8966, 0.7632], ["O", 0.3631, 0.8534, 0.2705], ["O", 0.6403, 0.2352, 0.4998], ["O", 0.7492, 0.9614, 0.6203], ["O", 0.6322, 0.7667, 0.8448], ["Si", 0.4944, 0.949, 0.4566], ["O", 0.8598, 0.5856, 0.6941], ["Si", 0.7431, 0.6011, 0.5271], ["O", 0.3591, 0.267, 0.7692], ["O", 0.183, 0.0197, 0.2537], ["O", 0.221, 0.585, 0.4176], ["Si", 0.0612, 0.9926, 0.422], ["Si", 0.2567, 0.7225, 0.4349], ["Si", 0.2981, 0.965, 0.3977], ["O", 0.7953, 0.5446, 0.3738], ["O", 0.3463, 0.0301, 0.8754], ["Si", 0.0234, 0.975, 0.7405], ["O", 0.5231, 0.1215, 0.585], ["O", 0.7451, 0.1263, 0.5583], ["O", 0.9644, 0.1659, 0.5976], ["O", 0.009, 0.9723, 0.4791], ["Si", 0.755, 0.3781, 0.4884], ["O", 0.1919, 0.9932, 0.4203], ["O", 0.5041, 0.8366, 0.629], ["O", 0.0104, 0.8634, 0.7772], ["O", 0.2757, 0.9693, 0.6348], ["La", 0.5797, 0.0707, 0.8857], ["O", 0.0728, 0.1183, 0.3975], ["O", 0.1803, 0.7263, 0.4853], ["O", 0.5492, 0.2273, 0.7798], ["O", 0.5985, 0.5694, 0.5278], ["Si", 0.9925, 0.3735, 0.3116], ["O", 0.2753, 0.5645, 0.6451], ["O", 0.233, 0.8522, 0.7245], ["Si", 0.2646, 0.5347, 0.5863], ["Si", 0.5542, 0.8161, 0.8085], ["O", 0.4535, 0.2991, 0.2671], ["O", 0.0032, 0.3798, 0.8922], ["Si", 0.8829, 0.4128, 0.7857], ["O", 0.9492, 0.8734, 0.3933], ["O", 0.8672, 0.1624, 0.4355], ["Si", 0.8846, 0.5076, 0.5786], ["O", 0.0114, 0.5429, 0.7946], ["Si", 0.6177, 0.1285, 0.5418], ["O", 0.6055, 0.1252, 0.2759], ["O", 0.706, 0.3162, 0.3428], ["O", 0.7384, 0.5016, 0.486], ["O", 0.5611, 0.5024, 0.3997], ["O", 0.7314, 0.1221, 0.3509], ["Si", 0.9189, 0.4964, 0.6867], ["O", 0.8405, 0.3995, 0.5367], ["O", 0.8519, 0.9549, 0.8249], ["O", 0.7899, 0.8084, 0.2358], ["O", 0.3669, 0.1034, 0.7096], ["La", 0.3782, 0.8883, 0.5907], ["O", 0.4266, 0.695, 0.7849], ["O", 0.5221, 0.7764, 0.2322], ["O", 0.9943, 0.0597, 0.2258], ["Si", 0.0866, 0.0599, 0.272], ["Si", 0.3824, 0.5542, 0.7614], ["La", 0.6516, 0.5538, 0.688], ["O", 0.2416, 0.6447, 0.5622], ["O", 0.8598, 0.295, 0.2818], ["Si", 0.622, 0.3346, 0.824], ["La", 0.3923, 0.0911, 0.2674], ["Si", 0.1204, 0.612, 0.5251], ["O", 0.2422, 0.5184, 0.7388], ["O", 0.1593, 0.189, 0.3061], ["O", 0.0624, 0.9927, 0.8608], ["O", 0.0126, 0.1891, 0.8546], ["O", 0.7241, 0.7176, 0.3616], ["Si", 0.8148, 0.4246, 0.3763], ["Si", 0.6283, 0.8257, 0.6324], ["O", 0.4799, 0.5478, 0.7251], ["O", 0.7649, 0.4268, 0.8064], ["O", 0.3925, 0.5546, 0.5619], ["La", 0.4037, 0.5506, 0.391], ["Si", 0.1231, 0.2327, 0.357], ["O", 0.8871, 0.443, 0.6297], ["O", 0.8412, 0.7506, 0.5217], ["Si", 0.9997, 0.0642, 0.8303], ["O", 0.5466, 0.4144, 0.8263], ["O", 0.0656, 0.0977, 0.7758], ["La", 0.3354, 0.6033, 0.266], ["Si", 0.4856, 0.4375, 0.2808], ["O", 0.0207, 0.6242, 0.5615], ["O", 0.7653, 0.8339, 0.4519], ["O", 0.7745, 0.9512, 0.374], ["Si", 0.0188, 0.8502, 0.8378], ["Si", 0.3959, 0.3569, 0.8178], ["O", 0.1542, 0.3916, 0.5773], ["O", 0.6156, 0.706, 0.6011], ["Si", 0.7231, 0.2139, 0.3091], ["O", 0.0682, 0.4786, 0.5012], ["O", 0.612, 0.2634, 0.874], ["La", 0.0392, 0.3678, 0.433], ["O", 0.8666, 0.7611, 0.8543], ["O", 0.075, 0.5497, 0.6908], ["Si", 0.8047, 0.8432, 0.3933], ["Si", 0.7604, 0.0655, 0.4003], ["O", 0.5111, 0.4574, 0.6143], ["O", 0.7469, 0.7471, 0.7691], ["O", 0.4068, 0.7967, 0.4529], ["Si", 0.8272, 0.0611, 0.5766], ["O", 0.6656, 0.7837, 0.6847], ["O", 0.4863, 0.5184, 0.2301], ["O", 0.3564, 0.4626, 0.8094], ["Si", 0.6742, 0.5648, 0.3615], ["O", 0.5243, 0.3295, 0.6946], ["O", 0.628, 0.5186, 0.3049], ["Si", 0.8642, 0.8838, 0.4978], ["O", 0.7613, 0.9947, 0.263], ["O", 0.0114, 0.2672, 0.343], ["O", 0.2082, 0.2298, 0.6205], ["O", 0.8883, 0.9469, 0.7173], ["O", 0.1175, 0.8059, 0.8489], ["O", 0.3853, 0.4605, 0.3115], ["O", 0.1235, 0.9916, 0.6986], ["O", 0.5276, 0.9864, 0.5155], ["O", 0.4106, 0.0105, 0.4398], ["O", 0.8165, 0.3812, 0.4346], ["O", 0.8363, 0.9718, 0.5342], ["O", 0.3538, 0.0305, 0.3467], ["O", 0.1147, 0.4724, 0.2839], ["O", 0.8599, 0.3818, 0.7265], ["O", 0.4355, 0.7022, 0.335], ["O", 0.7901, 0.1473, 0.888], ["Si", 0.4539, 0.2327, 0.74], ["O", 0.621, 0.9921, 0.4266], ["O", 0.5059, 0.8975, 0.8361], ["Si", 0.7726, 0.8001, 0.827], ["La", 0.1894, 0.715, 0.7872], ["Si", 0.1656, 0.4871, 0.6864], ["H", 0.304, 0.8346, 0.2973], ["H", 0.8192, 0.756, 0.2497], ["H", 0.5947, 0.7667, 0.2266], ["H", 0.5499, 0.5352, 0.2057], ["H", 0.2643, 0.9546, 0.8699], ["H", 0.2391, 0.2589, 0.8721], ["H", 0.0763, 0.3893, 0.9091], ["H", 0.3313, 0.1006, 0.8748]]}, "structure_after_r2scan": {"lattice_angstrom": [[12.271, 0.0, 0.0], [-6.135, 10.627, 0.0], [0.0, 0.0, 27.052]], "sites_fractional": [["Mo", 0.099, 0.6425, 0.0606], ["Te", 0.7657, 0.3025, 0.9923], ["Te", 0.7656, 0.3046, 0.1276], ["Mo", 0.2662, 0.9688, 0.0608], ["Te", 0.9328, 0.6375, 0.9922], ["Te", 0.9299, 0.637, 0.1268], ["Mo", 0.0976, 0.1385, 0.0611], ["Te", 0.7648, 0.8037, 0.9918], ["Te", 0.7627, 0.8026, 0.1253], ["Mo", 0.2671, 0.469, 0.0607], ["Te", 0.9337, 0.1376, 0.9931], ["Te", 0.9298, 0.1364, 0.1276], ["Mo", 0.4252, 0.7995, 0.0609], ["Te", 0.0994, 0.4723, 0.9967], ["Te", 0.0973, 0.4704, 0.1259], ["Mo", 0.4281, 0.3017, 0.06], ["Te", 0.0987, 0.9707, 0.9947], ["Te", 0.0958, 0.9679, 0.1264], ["Mo", 0.5965, 0.6392, 0.0587], ["Te", 0.2624, 0.3028, 0.9939], ["Te", 0.2644, 0.3026, 0.1283], ["Mo", 0.7689, 0.9709, 0.0595], ["Te", 0.4283, 0.6359, 0.9929], ["Te", 0.4298, 0.6357, 0.1266], ["Mo", 0.5994, 0.1418, 0.0606], ["Te", 0.2643, 0.8045, 0.993], ["Te", 0.2639, 0.8038, 0.1287], ["Mo", 0.7686, 0.4693, 0.0588], ["Te", 0.4306, 0.1367, 0.9942], ["Te", 0.4314, 0.1377, 0.1271], ["Mo", 0.9282, 0.8005, 0.0593], ["Te", 0.5975, 0.4695, 0.9934], ["Te", 0.6006, 0.4705, 0.1234], ["Mo", 0.9274, 0.2997, 0.0601], ["Te", 0.5965, 0.9681, 0.9972], ["Te", 0.5987, 0.9709, 0.1258], ["O", 0.8653, 0.2752, 0.8085], ["O", 0.2593, 0.8272, 0.4003], ["Si", 0.5486, 0.5781, 0.5827], ["La", 0.6067, 0.9275, 0.2999], ["O", 0.3333, 0.263, 0.8694], ["O", 0.9814, 0.458, 0.3581], ["Si", 0.9078, 0.9791, 0.2564], ["Si", 0.2337, 0.9664, 0.6856], ["Si", 0.8965, 0.2257, 0.8597], ["Si", 0.1145, 0.2743, 0.62], ["Si", 0.7327, 0.8478, 0.7298], ["O", 0.8209, 0.5756, 0.5777], ["O", 0.9991, 0.9832, 0.3029], ["La", 0.408, 0.2378, 0.6259], ["O", 0.2431, 0.3715, 0.3939], ["O", 0.1005, 0.3342, 0.6733], ["O", 0.646, 0.8887, 0.7609], ["O", 0.3979, 0.8777, 0.2717], ["O", 0.6669, 0.2535, 0.5008], ["O", 0.7529, 0.9695, 0.6213], ["O", 0.6319, 0.7628, 0.8427], ["Si", 0.5246, 0.9698, 0.4556], ["O", 0.8736, 0.5787, 0.6964], ["Si", 0.7678, 0.6121, 0.5283], ["O", 0.3481, 0.2595, 0.7724], ["O", 0.2215, 0.0486, 0.2514], ["O", 0.2509, 0.6049, 0.4189], ["Si", 0.0853, 0.0101, 0.425], ["Si", 0.2889, 0.7418, 0.4375], ["Si", 0.3192, 0.9812, 0.4011], ["O", 0.8258, 0.5636, 0.3735], ["O", 0.3374, 0.0231, 0.8693], ["Si", 0.0143, 0.97, 0.7333], ["O", 0.5395, 0.1355, 0.5836], ["O", 0.766, 0.1429, 0.5601], ["O", 0.9769, 0.1648, 0.6009], ["O", 0.026, 0.9885, 0.4813], ["Si", 0.7819, 0.3944, 0.4869], ["O", 0.2166, 0.0109, 0.427], ["O", 0.5072, 0.8524, 0.6299], ["O", 0.0043, 0.8586, 0.7695], ["O", 0.2854, 0.9908, 0.6285], ["La", 0.5661, 0.0666, 0.8861], ["O", 0.101, 0.1362, 0.3993], ["O", 0.2262, 0.7458, 0.4923], ["O", 0.5293, 0.206, 0.7828], ["O", 0.621, 0.5698, 0.5341], ["Si", 0.0255, 0.3924, 0.3113], ["O", 0.2912, 0.5567, 0.6507], ["O", 0.2194, 0.8439, 0.7116], ["Si", 0.2835, 0.5302, 0.5916], ["Si", 0.5521, 0.814, 0.8086], ["O", 0.4824, 0.3174, 0.2682], ["O", 0.9675, 0.3457, 0.8972], ["Si", 0.8755, 0.3967, 0.7808], ["O", 0.9758, 0.8908, 0.3954], ["O", 0.8978, 0.1804, 0.4356], ["Si", 0.9172, 0.5205, 0.5769], ["O", 0.0019, 0.5259, 0.7932], ["Si", 0.6393, 0.1442, 0.5422], ["O", 0.6391, 0.1432, 0.275], ["O", 0.7372, 0.3355, 0.3403], ["O", 0.7635, 0.5168, 0.4853], ["O", 0.5934, 0.5255, 0.401], ["O", 0.7668, 0.1436, 0.3499], ["Si", 0.9314, 0.4904, 0.6851], ["O", 0.8761, 0.419, 0.5325], ["O", 0.8495, 0.9495, 0.8188], ["O", 0.8478, 0.8355, 0.233], ["O", 0.3497, 0.0967, 0.7104], ["La", 0.3886, 0.9027, 0.5866], ["O", 0.4231, 0.6905, 0.7879], ["O", 0.5552, 0.7949, 0.2304], ["O", 0.0356, 0.095, 0.2283], ["Si", 0.1275, 0.0888, 0.2727], ["Si", 0.3824, 0.5485, 0.7679], ["La", 0.6613, 0.544, 0.7049], ["O", 0.2759, 0.6488, 0.5669], ["O", 0.8943, 0.314, 0.2806], ["Si", 0.6187, 0.3256, 0.8207], ["La", 0.424, 0.1099, 0.2701], ["Si", 0.1592, 0.6234, 0.5286], ["O", 0.2427, 0.5093, 0.744], ["O", 0.1994, 0.2126, 0.3093], ["O", 0.0618, 0.9892, 0.8527], ["O", 0.0023, 0.1812, 0.8489], ["O", 0.7543, 0.737, 0.3608], ["Si", 0.8441, 0.4427, 0.3747], ["Si", 0.628, 0.8345, 0.6303], ["O", 0.4818, 0.5403, 0.7335], ["O", 0.7519, 0.4125, 0.7928], ["O", 0.4022, 0.5265, 0.5683], ["La", 0.4335, 0.5717, 0.3904], ["Si", 0.1556, 0.252, 0.3592], ["O", 0.9103, 0.4478, 0.6271], ["O", 0.8578, 0.7632, 0.5224], ["Si", 0.9969, 0.0607, 0.8239], ["O", 0.548, 0.4103, 0.8219], ["O", 0.0587, 0.0931, 0.7685], ["La", 0.3683, 0.6217, 0.2642], ["Si", 0.5141, 0.4556, 0.2816], ["O", 0.0585, 0.6357, 0.5643], ["O", 0.7857, 0.8479, 0.4516], ["O", 0.8032, 0.9697, 0.3741], ["Si", 0.0163, 0.8467, 0.83], ["Si", 0.395, 0.3514, 0.8207], ["O", 0.1606, 0.3942, 0.5818], ["O", 0.6132, 0.7285, 0.5912], ["Si", 0.7572, 0.2336, 0.3077], ["O", 0.1069, 0.4934, 0.5024], ["O", 0.6256, 0.2692, 0.872], ["La", 0.0671, 0.3862, 0.4325], ["O", 0.866, 0.7564, 0.8481], ["O", 0.0882, 0.5479, 0.6927], ["Si", 0.8315, 0.8607, 0.3937], ["Si", 0.7914, 0.0859, 0.3998], ["O", 0.5546, 0.49, 0.6256], ["O", 0.7406, 0.7411, 0.7651], ["O", 0.4416, 0.8176, 0.4503], ["Si", 0.8386, 0.068, 0.5786], ["O", 0.6546, 0.7763, 0.6808], ["O", 0.5134, 0.5371, 0.2314], ["O", 0.3546, 0.4577, 0.8166], ["Si", 0.7041, 0.5841, 0.3618], ["O", 0.5204, 0.321, 0.7002], ["O", 0.6559, 0.5356, 0.3059], ["Si", 0.8803, 0.8964, 0.4989], ["O", 0.7971, 0.0071, 0.2625], ["O", 0.045, 0.2871, 0.3433], ["O", 0.2244, 0.2382, 0.6229], ["O", 0.8768, 0.9393, 0.7123], ["O", 0.1149, 0.8008, 0.8386], ["O", 0.413, 0.4778, 0.3125], ["O", 0.1098, 0.9847, 0.6896], ["O", 0.5533, 0.003, 0.5151], ["O", 0.4387, 0.0297, 0.4401], ["O", 0.8404, 0.3951, 0.4327], ["O", 0.8473, 0.9799, 0.5357], ["O", 0.3668, 0.0433, 0.349], ["O", 0.1487, 0.4921, 0.2843], ["O", 0.8689, 0.368, 0.7212], ["O", 0.4669, 0.7219, 0.3338], ["O", 0.7694, 0.1171, 0.8826], ["Si", 0.4383, 0.2197, 0.743], ["O", 0.652, 0.0176, 0.4259], ["O", 0.5072, 0.8973, 0.8365], ["Si", 0.7705, 0.7963, 0.8233], ["La", 0.172, 0.7035, 0.7756], ["Si", 0.176, 0.4809, 0.69], ["H", 0.3387, 0.8536, 0.2988], ["H", 0.8776, 0.7848, 0.2486], ["H", 0.6314, 0.795, 0.2213], ["H", 0.5773, 0.5584, 0.2066], ["H", 0.2582, 0.946, 0.8619], ["H", 0.2724, 0.2717, 0.889], ["H", 0.0578, 0.3949, 0.8953], ["H", 0.3177, 0.0907, 0.8705]]}, "definitions": "The barrier for holes is the channel's valence edge less the insulator's, and that for electrons is the insulator's conduction edge less the channel's. By our own rule, the glass's valence edge passes over one filled level for every 20 anions, which in oxides usually puts it 0.2 to 0.7 eV under the highest, and with nitrogen can put it further. Its conduction edge passes over up to as many empty levels that are spread over fewer than ten atoms.", "run_times": ["r²SCAN and HSE06 on the channel in our DFT code, 2 runs (3 to 12 atoms): 17 to 235 s each on 16 vCPUs (AMD EPYC, Intel Xeon).", "melt, quench and vibrations of the glass with PET-MAD, 6 runs (116 atoms): 2,178 to 2,872 s each on 4 vCPUs (AMD EPYC).", "r²SCAN relaxation of the glass in our DFT code, 6 runs (116 atoms): 149 to 492 s each on 16 vCPUs (AMD EPYC).", "levels of the glass in our DFT code, once with HSE06 and twice with dielectric-dependent PBE0, 6 runs (116 atoms): 288 to 485 s each on 16 vCPUs (AMD EPYC, Intel Xeon).", "melt and quench of the film with PET-MAD, 16 runs (157 atoms): 2,256 to 3,420 s each on 4 vCPUs (AMD EPYC).", "relaxation of the sheet on the film with PET-MAD and D3, 16 runs (193 atoms): 603 to 2,028 s each on 4 vCPUs (AMD EPYC).", "r²SCAN+rVV10 relaxation of the stack in our DFT code, 16 runs (193 atoms): 109 to 345 s each on 16 vCPUs (AMD EPYC, Intel Xeon)."]}